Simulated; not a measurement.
{"material": "amorphous Sc₀.₆Tm₀.₄O₁.₀₉N₀.₂₇ on GaN", "family": "amorphous insulators on GaN and silicon carbide", "design": {"channel": "GaN", "host": "Sc", "guest": "Tm", "share": 0.4, "nitrogen": 0.2}, "what": "band alignment of amorphous Sc₀.₆Tm₀.₄O₁.₀₉N₀.₂₇ on GaN(0001)", "method": "The line-up is the mean of 10 stacks in r²SCAN, and the insulator's edges are the median of 6 vibrating cells in dielectric-dependent PBE0. All were quenched with the learned potential PET-MAD. The channel's edges are HSE06's, with spin–orbit coupling. The code is our DFT code, but for the channel's lattice and spin–orbit shift and the permittivity, which are VASP's. The interfaces are abrupt, with no interlayer. A stack has a gap if r²SCAN gives it over 0.3 eV at its one k-point. The others are averaged in, and the barriers are unsound if they are the majority. The optical permittivity is from r²SCAN in VASP.", "check_against_measurements": {"summary": "Barriers for holes were compared with 18 photoemission values from three groups, mostly of simple oxides on GaN. A change of insulator within one group's values was 0.63 eV off, against 1.03 eV for predicting no change, but among the metal oxides alone it was hardly better than predicting no change. Barriers for electrons failed the same check (1.6 eV off, no better than no change), and oxynitrides, the interface's own dipole and the other properties are unchecked.", "properties": {"barrier for holes": {"bar": "missed, with an error in a change of 0.63 eV, where 0.5 was allowed and predicting no change gives 1.03", "least_change_taken_as_resolved": "0.65 eV"}}, "failed": {"barrier for electrons": "an error in a change of 1.63 eV, against a bar of 0.50 and 1.60 for predicting no change"}}, "known_limit": "Against 12 measured cases on GaN and SiC, ten of this method's conduction edges were within about 0.8 eV, as often high as low. MgO's was about 3 eV too low, and that of an oxide of Al and Ti 1.5 eV too high. So a change in the barrier for electrons between insulators was no better than predicting none. Where our DFT code holds a lanthanide's 4f shell in the core, it uses pslibrary's PAW files with an added f projector. That projector was set by agreement with VASP, so a repeat in VASP isn't wholly independent.", "caveats": ["The learned potential treated Tm as Lu. DFT has Tm with its 4f shell in the core, so the edges leave out any 4f levels.", "By our own rule, a cell is partly crystallised if its cations' strongest Bragg peak is over half a perfect crystal's. Glassy ones have 0.15 to 0.4 of it, and some lie between.", "The hybrid's gaps of these glasses can miss those of real films by about 2 eV either way. Silica's is 9.9 eV against a measured 8.9 (Afanas'ev and Stesmans, 2000), and MgO's barriers on GaN are 2.3 eV for holes and 0.1 for electrons, against a measured 1.2 and 2.8 (Supardan and colleagues, 2019)."], "percent_of_stacks_with_a_gap": 100.0, "channel_gap_ev": 3.154, "values": {"electron_barrier_ev": 1.417, "hole_barrier_ev": -0.206, "insulator_gap_ev": 4.366, "density_g_cm3": 6.114, "optical_permittivity": 4.643}, "standard_errors_of_sampling": {"electron_barrier_ev": 0.123, "hole_barrier_ev": 0.12, "insulator_gap_ev": 0.046, "density_g_cm3": 0.055, "optical_permittivity": 0.032}, "partly_crystallised_but_counted_with_the_rest": {"stacks": "0 of 10", "cells_of_the_glass": "1 of 6"}, "definitions": "The barrier for holes is the channel's valence edge less the insulator's, and that for electrons is the insulator's conduction edge less the channel's. By our own rule, the glass's valence edge passes over one filled level for every 20 anions, which in oxides usually puts it 0.2 to 0.7 eV under the highest, and with nitrogen can put it further. Its conduction edge passes over up to as many empty levels that are spread over fewer than ten atoms.", "run_times": ["r²SCAN and HSE06 on the channel's crystal in our DFT code (4 atoms): 11 s on 16 vCPUs (Intel Xeon).", "melt, quench and vibrations of the glass with PET-MAD, 6 runs (106 atoms): 1,634 to 2,168 s each on 4 vCPUs (AMD EPYC).", "r²SCAN relaxation of the glass in our DFT code, 6 runs (106 atoms): 230 to 506 s each on 16 vCPUs (Intel Xeon).", "levels of the glass in our DFT code, once with HSE06 and twice with dielectric-dependent PBE0, 6 runs (106 atoms): 268 to 772 s each on 16 vCPUs (AMD EPYC, Intel Xeon).", "melt and quench of the insulator on the channel with PET-MAD, 10 runs (287 atoms): 569 to 1,670 s each on 16 vCPUs (AMD EPYC, Intel Xeon).", "r²SCAN relaxation of the stack in our DFT code, 10 runs (377 atoms): 504 to 1,562 s each on 16 vCPUs (Intel Xeon)."]}